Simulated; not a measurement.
{"formula": "PrAs", "space_group": "Fm-3m", "property": "the band gap in LAK, TASK, mTASK or HLE17, semilocal stand-ins for a hybrid", "method": {"name": "a meta-GGA made for gaps, starting from the crystal as relaxed in r²SCAN+rVV10", "program": "VASP 6.6.1", "settings": {"functional": "HLE17"}, "run_in": "HLE17", "in_general": "Each meta-GGA is self-consistent on the ground state's structure and magnetic order, without spin–orbit coupling. In our tests against measured gaps, mean errors for s–p semiconductors and wide-gap insulators were: TASK +0.1 and −0.5 eV, mTASK +0.4 and +0.5, LAK −0.2 and −2.4, HLE17 −0.3 and −1.7, and r²SCAN −0.6 and −2.5. All were low for oxides with empty d shells, and TASK averaged −0.7 in oxides and fluorides. VASP gives the levels, and our own scripts find the band edges. Any check in GPAW calls Libxc through a wrapper of our own for LAK and HLE17, and makes some of its PAW files afresh.", "caveats": ["HLE17's authors scaled its exchange and correlation empirically, partly to match semiconductors' measured band gaps, and this crystal may have been among those used.", "Our PAW files hold the 4f electrons of Pr in the core, as those of a trivalent ion, so its 4f moments and levels are left out unless a method treats that shell by name."]}, "values": {"band_gap_in_HLE17_in_eV": 0, "excess_of_the_least_direct_gap_over_the_band_gap_in_HLE17_in_eV": null}, "structure": {"cell": {"a": 6.068}, "sites": [["Pr", "4a", 0, 0, 0], ["As", "4b", 0.5, 0.5, 0.5]], "relaxed_in": "r²SCAN+rVV10", "starting_structure": "a measured one from the Crystallography Open Database"}, "notes_on_the_results": {"notes": ["Band gap in HLE17, by VASP, on the structure that r²SCAN+rVV10 gave: none, as the valence and conduction bands overlap, by at least 0.35 eV. The valence bands' top is at Γ, and the conduction bands' bottom at X.", "Band gap in r²SCAN+rVV10 itself, by our DFT code in the ground state: none, as the valence and conduction bands overlap, by at least 0.66 eV. The valence bands' top is at Γ, and the conduction bands' bottom at X."]}, "run_times": {"this_calculation": ["VASP, HLE17 ground state and band-edge search (2 atoms, 7×7×7 k-mesh): 69 s on 16 vCPUs (Intel Xeon)."]}}